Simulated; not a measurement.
{"formula": "AgAuIn2O4", "space_group": "P-6m2", "property": "point defect", "of": {"defect": "Au vacancy"}, "method": {"name": "HSE06 supercell at one k-point, with the atoms held where r²SCAN left them after a search in PBEsol, and corrected for its size", "program": "VASP 6.6.1, with our DFT code for the band gap and the permittivities, and pydefect 0.10.1 for the correction", "known_error": "This sort of defect wasn't checked systematically, but donors' levels deeper than 0.1 eV were 0.3 eV from measured ones on average, and anion vacancies' 0.5 eV; those tests had no host whose gap r²SCAN closes."}, "notes": ["Charges from +1 to −1 were calculated, in a supercell of 72 atoms whose images lie 9.9 Å apart. There, at one mean-value k-point, away from Γ, VASP relaxed nine defect structures with PBEsol, and then, with r²SCAN, the best at each charge that the defect held. A relaxation stops, often at its first step in the second functional, once it is predicted to gain under 4 meV more in the first or 8 meV in the second, and that gain is counted. One that runs out of steps may have up to 50 meV left. The size correction (after Kumagai and Oba) uses a static permittivity of 7.4 to 8.8 by axis, from our DFT code's perturbation theory with r²SCAN. That functional gives this crystal next to no gap, so the permittivity is a rough one, from a coarse k-mesh that avoids the points of high symmetry, and with the response to a field in HSE06.", "The remaining notes are on the crystal's structure and ground state.", "r²SCAN puts Cu's and Ag's filled d levels too high, so such a compound's gap is typically 0.8 to 1.5 eV too narrow, and can close."], "caution": "Some of these results are doubtful; see the notes after them.", "values": {"host_band_gap_eV": 0.73, "stable_charges": [0, -1], "transition_levels": [{"charges": "0/-1", "above_valence_band_eV": 0.21, "below_conduction_band_eV": 0.52}]}, "structure": {"cell": {"a": 3.301, "c": 12.506}, "sites": [["Ag", "1a", 0, 0, 0], ["Au", "1d", "1/3", "2/3", 0.5], ["In", "2i", "2/3", "1/3", 0.2519], ["O", "2g", 0, 0, 0.1667], ["O", "2h", "1/3", "2/3", 0.336]], "relaxed_in": "r²SCAN", "starting_structure": "a calculated one from the Open Quantum Materials Database"}, "ground_state": {"method": "r²SCAN", "program": "our DFT code", "energy_above_hull_meV_per_atom": 19, "magnetic_order": "none"}, "notes_on_the_results": {"notes": ["VASP then ran HSE06 on three of the defect's structures and on the perfect cell, with the atoms held. Those are the states that were stable in r²SCAN or might become so, and the hybrid hasn't tested any other charge. The valence-band top is the perfect cell's highest level, moved by r²SCAN's step from its k-point to the true top, and the gap of 0.7 eV is HSE06's by our DFT code. Spin–orbit coupling is left out, and may narrow that gap by up to a few tenths of an eV.", "As the Fermi level rises through the gap, the defect's charge goes from 0 to −1. (0/−1) lies 0.21 eV above the valence-band top and 0.52 eV below the conduction-band bottom. No positive state was found to be stable in the gap.", "Counting from the valence-band top, the study from r²SCAN's energies, in the same gap, has (0/−1) at 0.42 eV.", "At a charge of −1, its 2 nearest O (at first 2.05 Å away) move about 0.05 Å outwards. At a charge of 0, with one unpaired electron and 81% of the atoms' spin on six Au, its 2 nearest O (at first 2.05 Å away) move about 0.05 Å outwards.", "Not every starting structure settled in the search for a distortion that traps a hole at a charge of −1, so a lower state at a charge of 0 may have been missed.", "In r²SCAN the crystal's bands meet or nearly do, so its step to the valence-band top is rough.", "The remaining notes are on the crystal's structure and ground state.", "Spin–orbit coupling takes the ground state's density of states at the Fermi level from 0.02 to 0.11 per eV per atom."]}, "run_times": {"this_property": ["Our DFT code, r²SCAN single point (8 atoms, 98 k-points): 6 s on 4 vCPUs (AMD EPYC).", "Our DFT code, HSE06 single point with band energies (8 atoms, 192 k-points, bands at 4 k-points): 58 s on 16 vCPUs (AMD EPYC).", "Our DFT code, HSE06 single point (8 atoms, 192 k-points): 23 s on 16 vCPUs (AMD EPYC).", "Our DFT code, r²SCAN single point with band energies (8 atoms, 243 k-points, bands at 4 k-points): 11 s on 4 vCPUs (AMD EPYC).", "Our DFT code, r²SCAN DFPT permittivity and Born charges with their ground state (8 atoms, 98 k-points): 4.7 min on 4 vCPUs (AMD EPYC).", "Our DFT code, HSE06 DFPT permittivity and Born charges with their ground state (8 atoms, 98 k-points): 16 min on 16 vCPUs (AMD EPYC).", "Our DFT code, r²SCAN DFPT Γ-point phonons with their ground state (8 atoms, 98 k-points): 22 min on 4 vCPUs (AMD EPYC).", "pydefect, finite-size charge corrections, 11 runs: 2 to 4 s each on 4 vCPUs, summing to 31 s.", "Its runs, timed or not, include those on the perfect crystal, and the semilocal search for the defect's structures."]}}